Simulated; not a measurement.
{"material": "amorphous Ge₇Se₈₆S₇", "family": "selector and phase-change alloys", "design": {"base": "Se", "second": "Ge", "second_percent": 7, "third": "S", "third_percent": 7, "fourth": null, "fourth_percent": 0}, "nominal_atomic_percent": {"Ge": 7.0, "S": 7.0, "Se": 86.0}, "method": "One cell of this glass, which learned potentials quenched from the melt and DFT then relaxed. One cell's values scatter about the glass's. The melts were cooled under a load, which was chosen to bring six trial glasses near their measured densities. So fast a quench leaves more disorder than a real glass has, and the composition may really crystallise or unmix. VASP then calculated the cells in r²SCAN+rVV10 at one k-point, without spin. A cell counts as relaxed if no force is over 0.15 eV/Å. A learned potential proposes how the ions follow a strain or a field, and directions in which it slides are pinned. That can leave one cell's modulus a fifth too high. The moduli are Voigt's averages, an upper bound. Neighbours are counted within 0.4 Å of the sum of their covalent radii but not across four-membered rings, and their means are over the atoms. The mean bond length averages each kind of bond's median. The formation energy is from the elements' crystals and molecules, whose runs had their own cutoff and k-meshes, with no correction. The electrons' responses are plain r²SCAN's. The spectrum is of independent electrons on a finer mesh, with the empty bands raised by HSE06's shift. Tauc's line is fitted where α is 100,000 to 400,000 per cm. The index is at 1550 nm, from that spectrum alone. The index leaves out the defects' absorption, below the Tauc gap or under 0.25 eV in r²SCAN. A nearly gapless cell's index can be a fifth from the others'.", "check_against_measurements": {"summary": "Against measurements on chalcogenide films and glasses, this method's mean error, and its root-mean-square error in a change, were: density 3% low and 4% (32 cases, and 1 with no value); Young's modulus 14% low and 20% (32 cases); index 7% high and 11% (18 cases); dielectric constant κ 4% high and 24% (8 cases, and 2 with no value); Tauc gap 22% low and 29% (27 cases). Over amorphous materials of all sorts, they were 1% high and 2% for 50 bond lengths, and 1% high and 13% for 53 coordination numbers. Between like materials the Tauc gap did no better than predicting no change. There were too few cases to judge dielectric constant κ. No formation energy or thermal conductivity was compared.", "properties": {"density": {"bar": "met", "least_change_taken_as_resolved": "10%"}, "Young's modulus": {"bar": "missed, with an error in a change of 20%, against a bar of 13% and 44% for predicting no change", "least_change_taken_as_resolved": "22%"}, "refractive index": {"bar": "missed, with an error in a change of 11%, against a bar of 3.5% and 22% for predicting no change", "least_change_taken_as_resolved": "13%"}, "mean bond length": {"bar": "missed, with an error in a change of 2.7% among films, against a bar of 2% and 22% for predicting no change", "least_change_taken_as_resolved": "4%"}, "mean coordination number": {"bar": "missed, with an error in a change of 13% (15% among films), against a bar of 10% and 69% for predicting no change", "least_change_taken_as_resolved": "17%"}}, "failed": {"Tauc gap, between like materials": "an error in a change of 29%, against a bar of 9% and 24% for predicting no change"}}, "atoms_in_the_cell": {"Ge": 7, "S": 7, "Se": 86}, "density_g_per_cm3": 4.013, "youngs_modulus_gpa": 11.313, "mean_coordination": 2.14, "mean_bond_length_angstrom": 2.347, "formation_energy_ev_per_atom": 0.033, "static_dielectric_constant": 7.401, "refractive_index": 2.517, "tauc_gap_ev": 1.706, "bulk_modulus_gpa": 9.463, "shear_modulus_gpa": 4.349, "electronic_dielectric_constant": 6.236, "hse06_gap_between_levels_at_gamma_ev": 1.93, "failures": [], "structure_from_the_learned_potential": {"cubic_cell_side_angstrom": 14.589, "positions_angstrom": {"Ge": [[3.755, 9.234, 1.728], [9.577, 4.002, 6.202], [14.115, 4.81, 14.097], [1.667, 0.406, 11.261], [6.605, 3.544, 5.85], [10.51, 10.693, 10.99], [4.227, 11.699, 6.732]], "S": [[6.972, 1.682, 2.839], [12.57, 2.66, 4.553], [4.225, 14.191, 2.544], [1.105, 5.499, 8.438], [9.844, 2.756, 0.679], [7.871, 5.407, 5.877], [10.324, 12.777, 2.78]], "Se": [[1.266, 10.371, 12.662], [9.574, 0.573, 0.555], [10.931, 4.943, 7.945], [2.472, 11.268, 5.171], [3.109, 9.185, 11.891], [9.524, 9.735, 1.031], [8.589, 11.612, 2.08], [2.104, 12.816, 10.473], [6.203, 14.29, 3.5], [12.044, 7.721, 5.077], [4.859, 3.59, 7.456], [5.461, 6.304, 9.816], [12.837, 8.302, 12.271], [12.919, 1.003, 1.61], [0.599, 5.968, 12.289], [5.686, 10.368, 0.884], [14.402, 10.23, 9.374], [12.304, 0.593, 3.953], [8.188, 14.049, 11.944], [4.006, 5.042, 12.389], [4.275, 8.922, 4.022], [14.307, 12.411, 10.149], [5.87, 7.582, 7.844], [13.923, 10.642, 7.062], [7.434, 7.198, 2.423], [5.595, 3.155, 3.708], [13.272, 2.895, 7.904], [5.868, 14.499, 8.529], [14.032, 0.891, 10.606], [10.456, 8.994, 9.327], [8.312, 2.036, 6.602], [6.268, 4.178, 9.255], [6.115, 7.367, 4.317], [8.384, 10.675, 12.122], [14.075, 4.407, 9.506], [8.773, 13.055, 7.2], [7.524, 11.118, 7.742], [6.258, 10.835, 5.806], [1.846, 1.027, 13.577], [12.658, 6.217, 0.731], [12.96, 8.683, 3.093], [10.472, 1.7, 9.822], [10.812, 3.948, 4.138], [11.423, 6.831, 13.391], [1.899, 3.338, 5.701], [3.032, 7.318, 0.511], [0.774, 12.347, 6.436], [1.262, 4.057, 0.935], [11.147, 12.776, 9.988], [7.998, 5.638, 13.77], [4.7, 11.844, 13.951], [9.39, 7.503, 10.799], [4.976, 0.327, 10.686], [3.696, 10.451, 8.69], [10.19, 4.017, 10.006], [3.704, 8.381, 7.588], [8.203, 1.135, 10.279], [12.114, 10.469, 12.757], [1.801, 10.609, 1.821], [14.507, 0.913, 8.301], [13.418, 6.072, 5.864], [1.796, 6.54, 3.756], [0.327, 4.991, 2.917], [10.661, 3.424, 13.351], [4.093, 14.061, 7.095], [3.249, 5.163, 5.147], [5.267, 3.269, 13.339], [2.567, 14.483, 4.012], [12.946, 2.871, 13.254], [1.94, 4.094, 11.623], [6.105, 6.944, 13.713], [13.332, 10.886, 3.759], [7.333, 3.768, 12.415], [9.569, 8.185, 2.775], [1.621, 2.024, 3.74], [4.844, 10.83, 11.875], [3.233, 1.828, 10.143], [11.228, 11.683, 4.486], [13.59, 13.68, 0.517], [0.196, 7.241, 7.505], [7.41, 8.738, 11.126], [10.94, 12.356, 7.659], [7.52, 0.228, 14.055], [1.362, 13.734, 0.266], [4.924, 6.071, 1.056], [0.617, 9.44, 0.144]]}}, "structure_relaxed_by_dft": {"cubic_cell_side_angstrom": 14.603, "positions_angstrom": {"Ge": [[3.692, 9.234, 1.83], [9.578, 4.013, 6.09], [14.167, 4.929, 14.013], [1.662, 0.34, 11.312], [6.587, 3.482, 5.816], [10.503, 10.862, 11.143], [4.359, 11.772, 6.679]], "S": [[6.875, 1.669, 2.763], [12.587, 2.723, 4.571], [4.246, 14.024, 2.554], [1.152, 5.199, 8.283], [9.905, 2.838, 0.649], [7.822, 5.372, 5.819], [10.333, 12.868, 2.905]], "Se": [[1.307, 10.408, 12.695], [9.635, 0.656, 0.525], [10.984, 4.88, 7.828], [2.53, 11.188, 5.242], [3.184, 9.3, 11.914], [9.634, 9.703, 1.237], [8.658, 11.646, 2.111], [2.22, 12.839, 10.424], [6.226, 14.284, 3.487], [12.011, 7.705, 5.301], [4.856, 3.391, 7.447], [5.345, 6.198, 9.847], [12.812, 8.422, 12.2], [12.97, 1.281, 1.483], [0.682, 6.065, 12.207], [5.67, 10.346, 1.068], [0.099, 10.062, 9.321], [12.317, 0.73, 3.779], [8.201, 14.141, 11.973], [3.998, 5.022, 12.537], [4.039, 8.795, 4.153], [14.458, 12.187, 10.234], [5.894, 7.483, 7.874], [14.063, 10.537, 7.054], [7.23, 7.374, 2.472], [5.482, 3.093, 3.722], [13.179, 2.636, 8.092], [5.875, 14.385, 8.598], [13.942, 0.639, 10.924], [10.426, 9.278, 9.367], [8.364, 2.007, 6.453], [6.164, 4.08, 9.282], [5.981, 7.375, 4.432], [8.503, 10.593, 12.456], [14.127, 4.264, 9.489], [8.847, 12.969, 7.134], [7.797, 10.804, 7.284], [6.326, 11.027, 5.511], [2.149, 0.849, 13.597], [12.748, 6.347, 0.671], [12.777, 8.688, 3.275], [10.416, 1.823, 9.866], [10.862, 4.053, 4.065], [11.455, 6.92, 13.355], [1.75, 3.188, 5.59], [2.998, 7.418, 0.454], [0.818, 12.317, 6.466], [1.231, 3.963, 0.791], [10.975, 13.007, 10.179], [8.008, 5.745, 13.763], [4.638, 11.861, 14.198], [9.254, 7.668, 10.633], [4.812, 0.152, 10.685], [4.055, 10.606, 8.734], [10.03, 4.156, 9.854], [3.823, 8.523, 7.674], [8.16, 1.172, 10.282], [12.191, 10.59, 12.837], [1.763, 10.662, 1.9], [14.243, 0.575, 8.586], [13.45, 5.976, 5.761], [1.864, 6.365, 3.635], [0.308, 4.899, 2.792], [10.628, 3.567, 13.319], [4.2, 14.137, 6.98], [3.173, 4.979, 5.182], [5.364, 3.249, 13.356], [2.566, 14.384, 3.972], [12.919, 3.088, 13.057], [1.961, 4.123, 11.629], [6.16, 7.109, 13.748], [13.255, 10.903, 3.858], [7.356, 3.891, 12.367], [9.437, 8.174, 2.997], [1.636, 1.913, 3.592], [4.881, 10.984, 12.067], [3.192, 1.821, 10.194], [11.21, 11.8, 4.619], [13.518, 13.997, 0.282], [0.357, 7.001, 7.355], [7.383, 8.982, 11.135], [11.007, 12.558, 7.856], [7.557, 0.361, 14.067], [1.262, 13.67, 0.221], [4.911, 6.187, 1.039], [0.683, 9.453, 0.176]]}}, "run_times": ["melt and quench on a learned NEP in LAMMPS, and an anneal on PET-MAD-S 1.6, 6 runs (100 atoms): 1,129 to 1,425 s each on 4 vCPUs (AMD EPYC).", "r²SCAN+rVV10 relaxation in VASP, 6 runs (100 atoms): 689 to 2,756 s each on 16 vCPUs (AMD EPYC).", "r²SCAN response to a field in VASP, 3 runs (100 atoms): 1,428 to 2,305 s each on 16 vCPUs (AMD EPYC, Intel Xeon).", "r²SCAN+rVV10 force constants in VASP, 3 runs (100 atoms): 704 to 1,125 s each on 16 vCPUs (AMD EPYC, Intel Xeon).", "r²SCAN+rVV10 elastic constants in VASP, 6 runs (100 atoms): 873 to 1,684 s each on 16 vCPUs (AMD EPYC, Intel Xeon).", "HSE06 levels in VASP, 4 runs (100 atoms): 215 to 269 s each on 16 vCPUs (AMD EPYC, Intel Xeon).", "r²SCAN optical spectrum in VASP, 4 runs (100 atoms): 523 to 1,431 s each on 16 vCPUs (AMD EPYC, Intel Xeon).", "r²SCAN response to a field in VASP, with no result: 273 s on 16 vCPUs (AMD EPYC)."]}